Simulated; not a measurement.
{"formula": "PtGe", "space_group": "Pnma", "property": "relaxed structure and ground state", "method": {"name": "BLYP", "program": "dft", "in_general": "The crystal is relaxed with density functional theory in a plane-wave PAW code, using BLYP, a GGA functional, with spin. DFT starts from a learned potential's guess (PET-MAD or PET-OMat) where that lies near the starting structure, and from the starting structure too where the guess goes far. A few collinear magnetic orders are tried wherever a moment survives, and the relaxation keeps the starting symmetry unless such an order lowers it. All this is at 0 K, for perfectly ordered crystals, without zero-point energy, spin–orbit coupling, a Hubbard U or long-range dispersion forces."}, "values": {"volume_Å3_per_atom": 18.21, "density_g_per_cm3": 12.21, "formation_energy_eV_per_atom": -0.385, "band_gap_eV": 0.0, "magnetic_order": "none"}, "structure": {"cell": {"a": 5.996, "b": 3.828, "c": 6.346}, "sites": [["Pt", "4c", 0.0111, 0.25, 0.199], ["Ge", "4c", 0.3057, 0.25, 0.9118]], "relaxed_in": "BLYP", "starting_structure": "a measured one from the Crystallography Open Database", "before_relaxation": {"space_group": "Pnma", "cell": {"a": 5.719, "b": 3.697, "c": 6.084}, "sites": [["Pt", "4c", 0.0005, 0.25, 0.1908], ["Ge", "4c", 0.315, 0.25, 0.91]]}}, "measured": ["Measured at an unlisted temperature: a = 5.719 Å, b = 3.697 Å and c = 6.084 Å (Graeber et al., Acta Crystallographica B 29, 1991, 1973; COD 2107071). The relaxed volume is 13.2% larger. In the measured cell, the relaxed fractional coordinates put every atom within 0.08 Å of its measured place."], "notes_on_the_results": {"notes": ["Relaxed PtGe: space group Pnma, 8 atoms in the primitive cell, 18.21 Å³ per atom, 12.21 g/cm³", "Neighbours: Pt has 6 Ge at 2.54 to 2.79 Å and 4 Pt (2 at 3.07 and 2 at 3.17 Å). Ge has 6 Pt at 2.54 to 2.79 Å [distorted trigonal prism]. The shortest Ge–Ge distance is 3.22 Å.", "Formation energy: −0.385 eV per atom, from fcc Pt (space group Fm-3m) and Ge (space group Fd-3m).", "Magnetism: no moments. No lower state came from starting with parallel spins.", "Band gap (BLYP): none, so it is a metal. The density of states at the Fermi level, averaged over about 0.1 eV, is 0.32 per eV per atom."]}, "run_times": {"this_calculation": ["BLYP single point, 5 runs (8 atoms): from 4 s (72 k-points, spin-polarised) to 16 s (600 k-points) on 4 vCPUs, summing to 52 s.", "BLYP relaxation (8 atoms, 300 k-points, 8 steps): 29 s on 4 vCPUs (Intel Xeon).", "BLYP relaxation (8 atoms, 600 k-points, 5 steps): 12 s on 16 vCPUs (Intel Xeon).", "BLYP single point with band energies (8 atoms, 320 k-points, bands at 280 k-points): 20 s on 4 vCPUs (Intel Xeon).", "Together these used 9.9 vCPU-minutes."]}}